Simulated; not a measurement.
{"fragment": "CH3NCH2", "formula": "C2H5N", "face": "CoSi(100)", "about": "Part of a network of reactions for the thermal atomic layer deposition of CoSi on itself. The slab was cut from the crystal at rev-vdW-DF2's lattice (a = 4.419 Å), and is 7.5 Å thick, with its lowest 50% of atoms held and Co and Si outermost. In rev-vdW-DF2 it had the lowest surface energy, by only 1 to 3%, of 29 endings of 6 low-index faces that aren't polar, each in its smallest cell, at chemical potentials midway between those of the film's equilibria with its two neighbouring solids. In rev-vdW-DF2's tests of this slab with Cl, CO and an adatom, a finer k-mesh than the energies' moved an energy of adsorption by up to 0.008 eV (0.5%), a wider cell (where the site was the same) by 0.005 eV (0.3%), and more held layers by 0.01 eV (0.7%), where the percentages are of those energies' mean size. The clean slab has no moment in rev-vdW-DF2, but r²SCAN+rVV10 has a magnetic state that is 20 meV an atom lower, which isn't used.", "method": "Plane-wave PAW DFT. rev-vdW-DF2 made the structures and vibrations, from starts that learned potentials proposed, and r²SCAN+rVV10, optB88-vdW and RPBE are single points on those structures. optB88-vdW is close kin to rev-vdW-DF2, so their agreement shows little, and RPBE has no dispersion, so it binds large fragments too weakly. A star marks what is adsorbed. Each fragment is alone in its cell on a clean face, where a film that grows is crowded and rough. Energies are electronic, with no zero-point energy unless they say so. The slab is Co48Si48, with its lowest 48 atoms held, in a cell of 1.17 nm² by 25 Å, with a dipole correction. Its k-mesh is 2×2 shifted for structures and 3×3 for energies, which are extrapolated from a Gaussian smearing of 0.2 eV. Each energy had a search for lower electronic states. rev-vdW-DF2's also tested for a magnet, and the other methods have spin only where it found one. Free molecules and solids were relaxed in rev-vdW-DF2 too, in cells and meshes of their own, and each method has one cutoff for them and the slab. Atoms count as bonded within 1.22 times the sum of their covalent radii plus 0.1 Å, and hollows of different stacking aren't told apart. Wavenumbers are with the slab held still, so by the reduced mass the stretch of a bond to one of its atoms is too low, by up to about half where that atom is much the lighter.", "search": "The learned potential PET-MAD relaxed 112 starts, which were made by docking it at random sites. It then tried 64 changes to the lowest. Another learned potential relaxed 144 more starts. DFT relaxed 5 of the proposed structures.", "known_errors": ["Against 9 binding energies of H, O and small molecules on Ru, Rh and Ir, derived from measurements, the mean absolute error was 0.33 eV (29% of the mean size) in rev-vdW-DF2, 0.49 (43%) in r²SCAN+rVV10, 0.33 (29%) in optB88-vdW and 0.29 (25%) in RPBE. In rev-vdW-DF2, all of them were too strong. RPBE's error is mostly that of NH₃ and two alkanes, which it binds too weakly or not at all. In rev-vdW-DF2, 7 differences between them of over 0.2 eV (0.61 on average) were 25% off, and 100% had the right sign. So rev-vdW-DF2 missed our pass mark (0.2 eV and 25%, with differences under 50% off and 85% right in sign). Trends between faces are barely tested. No measured case had a halogen, a precursor or a large ligand, or was on Mo or a compound.", "A random 75 early fragments were searched again, about three times as hard and from another seed. In rev-vdW-DF2 that found a state over 0.1 eV lower (3% of a mean formation energy) in 6 of them, by at most 0.8 eV. The larger ones among them had had about 50 to 65 starts on PET-MAD, where later ones have 112."], "adsorption_energy_eV": {"reaction": "CH3NCH2(g) → CH3NCH2*", "rev-vdW-DF2": -1.88, "r²SCAN+rVV10": -2.12, "optB88-vdW": -1.84, "RPBE": -0.9, "range": "1.22 eV, 72% of their mean size (0.28 eV without RPBE)", "signs": "agree"}, "formation_energy_eV": {"reaction": "2 CH4(g) + NH3(g) → CH3NCH2* + 3 H2(g)", "rev-vdW-DF2": 1.22, "r²SCAN+rVV10": 1.37, "optB88-vdW": 1.21, "RPBE": 2.42, "range": "1.21 eV, 78% of their mean size (0.16 eV without RPBE)", "signs": "agree"}, "desorption": {"about": "Whole, by detailed balance with an ideal gas, assuming that every collision sticks with no barrier, on 15 sites a nm². It may react sooner. The adsorbate's atoms vibrate harmonically on a rigid slab, with imaginary modes and those under 50 cm⁻¹ raised to that, which understates the entropy of what is loosely bound.", "°C": [200, 300, 400], "rev-vdW-DF2_zero_point_change_on_adsorbing_eV": 0.08, "free_energy_of_adsorption_at_10_Pa_eV": {"rev-vdW-DF2": [-0.48, -0.2, 0.07], "r²SCAN+rVV10": [-0.72, -0.44, -0.16], "optB88-vdW": [-0.44, -0.16, 0.12], "RPBE": [0.5, 0.78, 1.05]}, "log10_rate_constant_per_s": {"rev-vdW-DF2": [-1.0, 2.3, 4.5], "r²SCAN+rVV10": [-3.5, 0.2, 2.8], "optB88-vdW": [-0.6, 2.7, 4.9], "RPBE": [9.4, 10.9, 11.9], "range": [12.9, 10.7, 9.1], "range_without_RPBE": [2.9, 2.5, 2.1]}}, "in_rev-vdW-DF2": {"bonded": "C to 1 Co; N to 1 Co and 1 Si", "bonds_to_the_slab_Å": {"C1–Co(s)": [2.0], "N4–Si(s)": [1.89], "N4–Co(s)": [2.02]}, "own_bonds_Å": {"C1–H2": 1.09, "C1–H3": 1.09, "C1–N4": 1.4, "N4–C5": 1.47, "C5–H6": 1.1, "C5–H7": 1.1, "C5–H8": 1.1}, "bader_charge_e": -0.61, "bader_charges_e": {"C1": 0.25, "H2": 0.04, "H3": 0.05, "N4": -1.34, "C5": 0.3, "H6": 0.03, "H7": 0.02, "H8": 0.03}, "work_function_eV": {"clean": 4.79, "with_it": 4.23}, "d_band_centre_of_the_bonded_atoms_when_clean_eV": -1.05, "largest_move_of_a_slab_atom_Å": 0.12, "wavenumbers_cm-1": "130 147 186 237 284 365 460 503 700 887 951 1048 1089 1189 1225 1382 1418 1432 1435 2921 2993 2996 3001 3085", "poses_and_their_eV_above_it_on_the_structures_mesh": [["C to 1 Co; N to 1 Co and 1 Si", 0.0], ["C to 1 Co; N to 1 Co and 1 Si", 0.05], ["C to 1 Co; N to 1 Co and 1 Si", 0.19], ["N to 1 Co", 0.35]], "structure_Å": "C1 0.00 0.00 1.89; H2 -0.53 0.51 2.70; H3 1.08 0.15 1.86; N4 -0.48 -1.27 1.56; C5 -1.54 -1.81 2.42; H6 -1.08 -2.20 3.34; H7 -2.27 -1.02 2.68; H8 -2.06 -2.63 1.91; Co(s) -0.80 0.03 0.05; Si(s) 0.28 -2.17 0.08"}, "run_times": ["a search for a fragment's poses with the learned potential PET-MAD (104 atoms): 638 s on 16 vCPUs (AMD EPYC).", "relaxations with a learned potential, and not DFT (104 atoms): 10 s on one shared H100.", "rev-vdW-DF2 relaxation of a slab, 6 runs (96 to 104 atoms): 26 to 229 s each on 16 vCPUs (AMD EPYC).", "rev-vdW-DF2 single point on a slab, with a search for lower electronic states, 3 runs (96 to 104 atoms): 18 to 662 s each on 16 vCPUs (AMD EPYC).", "r²SCAN+rVV10 single point on a slab, with a search for lower electronic states, 2 runs (96 to 104 atoms): 173 to 246 s each on 16 vCPUs (AMD EPYC).", "optB88-vdW single point on a slab, with a search for lower electronic states, 2 runs (96 to 104 atoms): 42 to 79 s each on 16 vCPUs (AMD EPYC).", "RPBE single point on a slab, with a search for lower electronic states, 2 runs (96 to 104 atoms): 36 to 78 s each on 16 vCPUs (AMD EPYC).", "rev-vdW-DF2 force constants of an adsorbate by finite differences in the DFT code, 2 runs (104 atoms): 622 to 695 s each on 16 vCPUs (AMD EPYC)."]}